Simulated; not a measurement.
{"formula": "Mn2Zn6Al", "space_group": "Fmmm", "property": "Bader charges", "method": {"name": "r²SCAN, with Bader's analysis of the density", "program": "our DFT code", "known_error": "In our tests on over 100 crystals, our DFT code's and VASP's mean charges of an element differed by 0.01 e in the median, and by about 0.3 e at most, in perchlorates, where our DFT code's match a calculation with all the electrons."}, "notes": ["Sites are numbered by element in the order of the structure's list, and are given only where an element's atoms differ by 0.05 e or more.", "A Bader charge is not an oxidation state: in a salt it's usually smaller, and in an alloy it also counts how the atoms share the space.", "Our own script averages the atoms' charges, and gives any maximum of the density on a bond between two like atoms of a non-metal or metalloid to those atoms.", "Electrons between the atoms, as in an electride, count as an atom's unless the density has a maximum there.", "The remaining notes are on the crystal's structure and ground state.", "r²SCAN can give a metal moments that are too large, or that the real one lacks, and can choose the wrong order."], "structure": {"cell": {"a": 3.823, "b": 11.531, "c": 11.425}, "sites": [["Mn", "8h", 0, 0.3378, 0], ["Zn", "8i", 0, 0, 0.33], ["Zn", "16m", 0, 0.1684, 0.1662], ["Al", "4a", 0, 0, 0]], "relaxed_in": "r²SCAN", "starting_structure": "a calculated one from the Alexandria database"}, "values": {"mean_charges_e": {"Mn": 0.21, "Zn": -0.21, "Al": 0.81}, "charges_of_unlike_sites_e": {"Zn1": -0.25, "Zn2": -0.18}, "mean_basin_volumes_Å3": {"Mn": 13.6, "Zn": 14.6, "Al": 11.4}}, "ground_state": {"method": "r²SCAN", "program": "our DFT code", "energy_above_hull_meV_per_atom": 28, "magnetic_order": "antiferromagnetic"}, "run_times": {"this_property": ["Our DFT code, r²SCAN single point with Bader charges (18 atoms, 324 k-points, spin-polarised): 40 s on 16 vCPUs (AMD EPYC)."]}}